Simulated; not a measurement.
{"formula": "Sc2HfN3", "space_group": "P-3m1", "property": "electric field gradients and quadrupole couplings", "method": {"name": "r²SCAN", "program": "dft", "known_error": "In our tests on 74 crystals, 83 quadrupole couplings of various elements lay typically 10% from the measured ones, and within 25% four times in five, though small ones can be far off."}, "notes": ["The gradients are for atoms at rest. Vzz is the tensor's principal value of largest size. A coupling is the size of eQVzz/h, for the isotope's tabulated quadrupole moment Q (Stone, IAEA, INDC(NDS)-0833, 2021). A site's number counts its element's sites in the structure's order.", "Spin–orbit coupling is left out, which can move the gradients at and beside Hf. In our tests it moved some heavy elements' by next to nothing, and Bi's in Bi₂Se₃ by over half."], "caution": "Some of these results are doubtful; see the notes after them.", "structure": {"cell": {"a": 3.185, "c": 7.808}, "sites": [["Sc", "2d", "1/3", "2/3", 0.3373], ["Hf", "1a", 0, 0, 0], ["N", "1b", 0, 0, 0.5], ["N", "2d", "1/3", "2/3", 0.8372]], "relaxed_in": "r²SCAN", "starting_structure": "a calculated one from the Open Quantum Materials Database"}, "values": {"sites": {"Sc": {"Vzz_1e21_V_per_m2": 0.08, "asymmetry": 0.0, "Vzz_axis": "along c", "isotope": "45Sc", "quadrupole_coupling_size_MHz": 0.449, "highest_NQR_line_MHz": 0.096}, "Hf": {"Vzz_1e21_V_per_m2": 0.44, "asymmetry": 0.0, "isotope": "177Hf", "quadrupole_coupling_size_MHz": 36.1, "highest_NQR_line_MHz": 7.74}, "N1": {"Vzz_1e21_V_per_m2": 0.23, "asymmetry": 0.0, "isotope": "14N", "quadrupole_coupling_size_MHz": 0.113, "highest_NQR_line_MHz": 0.085}, "N2": {"Vzz_1e21_V_per_m2": -0.12, "asymmetry": 0.0, "isotope": "14N", "quadrupole_coupling_size_MHz": 0.058, "highest_NQR_line_MHz": 0.043}}}, "ground_state": {"method": "r²SCAN", "program": "dft", "energy_above_hull_meV_per_atom": 13, "magnetic_order": "none"}, "notes_on_the_results": {"notes": ["At Hf, N1 and N2, a coarser mesh of k-points may change the gradient by up to a quarter, or by 0.04 × 10²¹ V/m² where it is small."]}, "run_times": {"this_property": ["r²SCAN single point with electric field gradients (6 atoms, 6,561 k-points): 13 s on 16 vCPUs (AMD EPYC).", "r²SCAN single point with electric field gradients (6 atoms, 3,087 k-points): 19 s on 4 vCPUs (AMD EPYC).", "Together these used 4.7 vCPU-minutes."]}}